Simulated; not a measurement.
{"formula": "CsCl", "space_group": "Pm-3m", "property": "surface energy and band edges", "of": {"face": "(2 1 1)", "termination": "CsCl, with CsCl at 1.67 Å beneath it as cut"}, "method": {"name": "r²SCAN+rVV10 on a slab, with HSE06 for the band edges that are marked so", "program": "dft", "known_error": "In our tests on ten faces, ionisation energies were on average 0.4 eV off in HSE06 and 0.8 in r²SCAN, and up to 1.1 and 1.7 too low (MgO), and seven faces' affinities 0.3 and 0.4 eV off on average, and up to 0.9 and 1.2; the surface energy is untested."}, "notes": ["The band edges are the crystal's own, and leave out the face's states in the gap.", "The cut breaks 19.6 Cs–Cl (3.54 Å) bonds per nm², for the two new faces together.", "The slab is bare and stoichiometric. A learned potential (PET-OMat) chose its cut and starting positions, from which r²SCAN+rVV10 relaxed it, with its middle held. A reconstruction may have been missed.", "The remaining notes are on the crystal's structure and ground state.", "The gap of a halide in r²SCAN+rVV10 is typically 25 to 35% too narrow, by our tests."], "values": {"surface_energy_J_per_m2": 0.29, "ionisation_energy_eV": 6.06, "electron_affinity_eV": 0.25, "ionisation_energy_hse06_eV": 6.62, "electron_affinity_hse06_eV": -0.04, "filled_surface_states_above_valence_top_eV": 0.19, "tensile_surface_stress_averaged_over_directions_N_per_m": 0.2, "outer_atoms_move_out_from_slab_middle_A": {"Cs": -0.04, "Cl": -0.03}}, "measured": ["Measured on CsCl (Pm-3m): ionisation energy 7.71 eV (photoelectric threshold)."], "structure": {"cell": {"a": 4.085}, "sites": [["Cs", "1a", 0, 0, 0], ["Cl", "1b", 0.5, 0.5, 0.5]], "relaxed_in": "r²SCAN+rVV10", "starting_structure": "a measured one from the Crystallography Open Database", "slab": {"atoms": 24, "thickness_A": 20.0, "surface_cell": {"a": 5.78, "b": 7.08, "gamma": 90.0}}}, "ground_state": {"method": "r²SCAN+rVV10", "program": "dft", "energy_above_hull_meV_per_atom": 0, "magnetic_order": "none"}, "notes_on_the_results": {"notes": ["Another cut of this face gives 0.29 J/m²."]}, "run_times": {"this_property": ["The learned potential PET-OMat, first guess at the structure, which DFT may not use (2 atoms): 6 s on 4 vCPUs (AMD EPYC).", "The learned potential PET-OMat, screening and relaxations of candidate slabs, 3 runs (at most 128 atoms): from 20 s (1 face) to 71 s (8 faces) on 16 vCPUs (AMD EPYC), summing to 2.0 min.", "r²SCAN+rVV10 relaxation in a fixed cell, 9 runs (cell with vacuum): from 13 s (14 atoms, 12 k-points, 2 steps) to 63 s (76 atoms, 3 k-points, 3 steps) on 16 vCPUs (Intel Xeon), summing to 4.7 min.", "r²SCAN+rVV10 relaxation in a fixed cell (10 atoms, 12 k-points, cell with vacuum, 4 steps): 15 s on 4 vCPUs (Intel Xeon).", "r²SCAN+rVV10 single point, 10 runs (cell with vacuum): from 14 s (36 atoms, 4 k-points) to 94 s (76 atoms, 6 k-points) on 16 vCPUs (Intel Xeon), summing to 5.5 min.", "r²SCAN+rVV10 single point, 10 runs: from 6 s (2 atoms, 180 k-points) to 44 s (18 atoms, 12 k-points, cell with vacuum) on 4 vCPUs (Intel Xeon), summing to 3.0 min.", "r²SCAN+rVV10 single point with band energies, 5 runs (cell with vacuum): from 20 s (14 atoms, 20 k-points, bands at 33 k-points) to 4.0 min (76 atoms, 6 k-points, bands at 17 k-points) on 16 vCPUs (Intel Xeon), summing to 7.1 min.", "r²SCAN+rVV10 single point with band energies (2 atoms, 5×5×5 k-mesh, bands at 1 k-point): 3 s on 4 vCPUs (Intel Xeon).", "HSE06 single point with band energies (2 atoms, 5×5×5 k-mesh, bands at 3 k-points): 7 s on 16 vCPUs (Intel Xeon).", "HSE06 single point, 5 runs (cell with vacuum): from 14 s (10 atoms, 9 k-points) to 1.7 min (36 atoms, 4 k-points) on 16 vCPUs (Intel Xeon), summing to 4.9 min.", "Together these used 6.7 vCPU-hours.", "These runs were for 5 cuts of its faces together."]}}